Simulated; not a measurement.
{"formula": "AgCu2PuCl8", "space_group": "P-1", "property": "effective masses", "method": {"name": "r²SCAN+rVV10 without spin–orbit coupling or phonons, as the bare bands' conductivity masses, averaged over each edge's carriers at 300 K", "program": "The DFT code and BoltzTraP2 26.3.1"}, "notes": ["A carrier's mass is the harmonic mean over directions.", "The distance to the next band is the least at one k-point, among the states within 0.1 eV of the edge.", "A density-of-states mass is that of one band with both spins which would hold as many carriers.", "The moments are held in their order, which a real crystal may have lost at 300 K. Another order, even of nearly the same energy, can halve or double a heavy mass.", "In reality an actinide's 5f bands are much changed by spin–orbit coupling and by correlation, which are left out, so the figures for any edge that is made of them are only a rough guide.", "Coordinates of k are in the reciprocal axes of the conventional cell.", "The remaining notes are on the crystal's structure and ground state.", "r²SCAN binds monovalent Cu in halides too weakly against divalent Cu and the metal, by 0.3 to 0.5 eV for each Cu atom in our tests against measurement. So it makes the real CuCl, CuBr and CuI unstable, and halides with less Cu too stable.", "A partly filled 5f shell has several states in r²SCAN, and a calculation can end in one that is up to 0.1 eV per atom above the lowest, with another gap and another ranking of the magnetic orders.", "r²SCAN puts the filled 5f levels of plutonium too high and the empty ones too low, so the real gap may be much wider than r²SCAN's, as it was by 1.5 to 2 eV in our tests of three dioxides.", "r²SCAN+rVV10 can choose the wrong magnetic order, or give one to a crystal that really has none."], "caution": "Some of these results are doubtful; see the notes after them.", "structure": {"cell": {"a": 6.203, "b": 6.605, "c": 7.766, "alpha": 72.28, "beta": 89.17, "gamma": 75.62}, "sites": [["Ag", "1a", 0, 0, 0], ["Cu", "2i", 0.4404, 0.3669, 0.1739], ["Pu", "1b", 0, 0, 0.5], ["Cl", "2i", 0.1023, 0.2297, 0.6874], ["Cl", "2i", 0.0957, 0.2767, 0.1988], ["Cl", "2i", 0.4045, 0.7456, 0.5404], ["Cl", "2i", 0.4213, 0.7317, 0.0648]], "relaxed_in": "r²SCAN+rVV10", "starting_structure": "a calculated one from the Alexandria database"}, "values": {"electron_mass_mₑ": 6.3, "electron_masses_by_direction_mₑ": {"at 15° from [1−11]": 3.1, "at 16° from [011]": 11, "at 20° from [11−1]": 14}, "electron_density_of_states_mass_mₑ": 6.5, "effective_density_of_conduction_states_at_300_K_per_cm3": 4.2e+20, "conduction_bottom_at": "near k = (0.16, 0.31, 0.25)", "distance_to_the_next_conduction_band_of_its_spin_eV": 0.04, "distance_to_the_conduction_bottom_of_the_other_spin_eV": 1.32, "hole_mass_mₑ": 6.9, "hole_masses_by_direction_mₑ": {"at 11° from the normal to the bc plane": 4.5, "at 9° from the normal to the ac plane": 8.1, "at 9° from c": 11}, "hole_density_of_states_mass_mₑ": 6.4, "effective_density_of_valence_states_at_300_K_per_cm3": 4.1e+20, "valence_top_at": "near k = (0.45, 0.13, −0.13)", "distance_to_the_next_valence_band_of_its_spin_eV": 0.0, "distance_to_the_valence_top_of_the_other_spin_eV": 0.09}, "ground_state": {"method": "r²SCAN+rVV10", "program": "dft", "energy_above_hull_meV_per_atom": 62, "magnetic_order": "ferrimagnetic"}, "notes_on_the_results": {"notes": ["HSE06 puts the valence top at zone-boundary point k = (0.5, 0.5, 0.5), so the holes' masses may differ from these.", "The gap of these bands, 0.29 eV, is well under HSE06's, 0.81, so their edges may be other states than the real ones, or have other shapes.", "The remaining notes are on the crystal's structure and ground state.", "The ground state's moments on plutonium are the spins alone, without the orbital moments that spin–orbit coupling brings. The real moments on plutonium, and their order, may be quite different, or they may vanish."], "on_the_method": {"known_error": "We have no test on magnets or on bands as narrow as its electrons' and holes', whose masses depend strongly on the functional, and whose real carriers often hop as small polarons."}}, "run_times": {"this_property": ["r²SCAN+rVV10 single point with band energies, 6 runs (12 atoms, 140 k-points, spin-polarised): from 67 s (bands at 320 k-points) to 2.8 min (bands at 312 k-points) on 16 vCPUs, summing to 14 min.", "BoltzTraP2, band interpolation and Boltzmann transport (12 atoms, 11 bands, 467 irreducible k-points): 9 s on 4 vCPUs (AMD EPYC).", "Together these used 3.7 vCPU-hours."]}}